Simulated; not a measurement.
{"formula": "Ba4Hf3TiO12", "space_group": "Amm2", "property": "spin–orbit splittings at the band edges", "method": {"name": "r²SCAN with spin–orbit coupling", "program": "dft", "known_error": "In our tests on 11 semiconductors with no atom heavier than tellurium, r²SCAN's split-off energies were typically 5% under the measured ones (in Carrier and Wei, arXiv:cond-mat/0403409), while its gaps are usually too narrow, and its spin splittings have had only one test against measurement (Sakano et al., arXiv:1205.3005)."}, "notes": ["The bands, and so the gap, were made self-consistent with spin–orbit coupling, with no atom moved.", "Coordinates of k are in the reciprocal axes of the conventional cell.", "The remaining notes are on the crystal's structure and ground state.", "In a wide-gap oxide of Ti, V, Nb, Ta, Mo or W, the gap in r²SCAN is typically 0 to 15% below the measured edge of absorption, by our tests."], "structure": {"cell": {"a": 16.438, "b": 5.881, "c": 5.898}, "sites": [["Ba", "4c", 0.1272, 0, 0], ["Ba", "4c", 0.3808, 0, 0.0103], ["Hf", "2a", 0, 0, 0.4995], ["Hf", "4c", 0.2543, 0, 0.501], ["Ti", "2b", 0.5, 0, 0.5349], ["O", "4c", 0.1273, 0, 0.4989], ["O", "4c", 0.3822, 0, 0.4903], ["O", "4d", 0, 0.2501, 0.2495], ["O", "4e", 0.5, 0.2382, 0.7372], ["O", "8f", 0.2539, 0.2497, 0.7497]], "relaxed_in": "r²SCAN", "starting_structure": "a guess, made by putting other elements into another crystal's structure, and relaxing or resizing it with learned potentials"}, "values": {"r²SCAN_gap_without_the_coupling_eV": 3.38, "r²SCAN_gap_with_the_coupling_eV": 3.37, "valence_top_at": "zone-boundary point k = (0, 0, 1)", "conduction_bottom_at": "near k = (0.5, 0.12, 0)", "valence_spin_splitting_meV": 0, "valence_spin_splitting_coefficient_α_eV_Å": "under 0.05", "conduction_spin_splitting_meV": 18}, "ground_state": {"method": "r²SCAN", "program": "dft", "energy_above_hull_meV_per_atom": 2, "magnetic_order": "none"}, "notes_on_the_results": {"notes": ["Without the coupling, neither edge is a threefold level that lies clear of the other bands, so no split-off energy is given.", "Spins at the valence edge: the band's two branches lie within 1 meV of each other. Near the zone-boundary point k = (0, 0, 1) they have no splitting that is linear in k, or one with a coefficient under 0.05 eV Å. The fit gives about 0.033, which is too small to be resolved here.", "Spins at the conduction edge: the band's two branches lie 18 meV apart. The edge lies 0.134 Å⁻¹ from the zone-boundary point k = (0.5, 0, 0), where time reversal makes them meet, and 13 meV lower than the band there. The mean of the two branches is lower at the edge too, and without the coupling the edge already lies 0.12 Å⁻¹ from that point. So it has been moved by something besides the splitting, and no linear coefficient describes it. Close to that point the band's branches part by 2αk, with α of 0.08 eV Å along [0 1 0] and next to nothing across it, which doesn't count as the edge's."]}, "run_times": {"this_property": ["r²SCAN+SOC single point with band energies (20 atoms, 32 k-points, with a search for the band edges over many further k-points): 86 s on 16 vCPUs (AMD EPYC)."]}}